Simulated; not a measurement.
{"formula": "CaZn(SO4)2", "space_group": "C2/m", "property": "Seebeck coefficient against doping and temperature", "of": {"carriers": "electrons"}, "method": {"name": "Boltzmann equation at a constant relaxation time, on HSE06's bands with spin–orbit coupling, as our own script fitted them to its levels and r²SCAN's", "program": "The DFT code and BoltzTraP2 26.3.1", "known_error": "In our only tests with gaps over 1 eV in r²SCAN, on three oxides and TiCoSb, whose gaps reach 2.2 eV, it fell short of all 14 measured coefficients, typically by a third."}, "notes": ["BoltzTraP2 interpolated the bands from 299 k-points that symmetry leaves distinct, and misses further points near the edges by about 2 meV.", "Each mass is that of one parabolic band with as many electrons and the same conductivity or Seebeck coefficient.", "The values without an axis are for grains of all orientations side by side. In so low a symmetry the axes are the conductivity's principal ones, which are found anew at each doping and temperature.", "While one sign of carrier conducts, the coefficient depends on how the relaxation time changes with energy, and not on its length. The second set of values has scattering in proportion to the density of states, which in doped crystals missed measurements by more, nearly always falling short, and sometimes had the wrong sign.", "The highest power factor is sought among the dopings of 10¹⁷ to 10²¹ per cm³ that give the coefficient the carriers' own sign, and leave the Fermi level within 0.5 eV of the gap.", "Doping only moves the Fermi level in the static crystal's bands, which is crude at 10²¹ per cm³. Phonon drag and polarons are left out, and whether the crystal can be so doped or so heated isn't calculated.", "The remaining notes are on the crystal's structure and ground state.", "The gap in r²SCAN is typically 20 to 30% too narrow, by our tests."], "caution": "Some of these results are doubtful; see the notes after them.", "values": {"net_doping_per_cm3": [1e+18, 1e+19, 1e+20, 1e+21], "seebeck_coefficient_microvolt_per_K": {"300 K": [-412, -221, -73, null], "600 K": [-503, -307, -131, null], "900 K": [-556, -359, -174, null]}, "seebeck_coefficient_with_scattering_by_density_of_states_microvolt_per_K": {"300 K": [-361, -176, -47, null], "600 K": [-452, -258, -91, null], "900 K": [-504, -307, -126, null]}, "seebeck_coefficient_by_axis_microvolt_per_K": {"best conducting": {"300 K": [-413, -222, -74, null], "600 K": [-505, -309, -134, null], "900 K": [-561, -364, -180, null]}, "second": {"300 K": [-412, -220, -72, null], "600 K": [-502, -306, -130, null], "900 K": [-554, -357, -171, null]}, "third": {"300 K": [-411, -220, -72, null], "600 K": [-501, -305, -129, null], "900 K": [-552, -355, -169, null]}}, "conductivity_over_relaxation_time_1e18_per_ohm_m_s": {"300 K": [0.052, 0.52, 5.0, null], "600 K": [0.05, 0.5, 4.8, null], "900 K": [0.048, 0.48, 4.7, null]}, "conductivity_over_relaxation_time_by_axis_1e18_per_ohm_m_s": {"best conducting": {"300 K": [0.061, 0.6, 5.8, null], "600 K": [0.059, 0.59, 5.7, null], "900 K": [0.058, 0.57, 5.6, null]}, "second": {"300 K": [0.05, 0.49, 4.7, null], "600 K": [0.048, 0.47, 4.5, null], "900 K": [0.045, 0.45, 4.3, null]}, "third": {"300 K": [0.046, 0.46, 4.4, null], "600 K": [0.044, 0.44, 4.2, null], "900 K": [0.042, 0.42, 4.0, null]}}, "fermi_level_above_the_conduction_band_bottom_eV": {"300 K": [-0.06, 0.01, 0.14, null], "600 K": [-0.17, -0.05, 0.12, null], "900 K": [-0.31, -0.13, 0.09, null]}, "conductivity_mass_in_electron_masses": {"300 K": [0.54, 0.54, 0.57, null], "600 K": [0.56, 0.56, 0.58, null], "900 K": [0.58, 0.58, 0.6, null]}, "seebeck_mass_in_electron_masses": {"300 K": [0.53, 0.53, 0.54, null], "600 K": [0.54, 0.54, 0.54, null], "900 K": [0.54, 0.54, 0.55, null]}, "highest_power_factor_over_relaxation_time_1e10_W_per_m_K2_s": {"300 K": 3.0, "600 K": 8.3, "900 K": 15}, "doping_at_that_power_factor_per_cm3": {"300 K": 4e+19, "600 K": 9e+19, "900 K": 2e+20}, "seebeck_coefficient_at_that_power_factor_microvolt_per_K": {"300 K": -129, "600 K": -136, "900 K": -142}, "gap_of_these_bands_eV": 7.09}, "structure": {"cell": {"a": 7.987, "b": 5.249, "c": 7.062, "beta": 92.79}, "sites": [["Ca", "2a", 0, 0, 0], ["Zn", "2c", 0, 0, 0.5], ["S", "4i", 0.3626, 0, 0.7288], ["O", "4i", 0.2468, 0, 0.5628], ["O", "4i", 0.2806, 0, 0.9106], ["O", "8j", 0.0287, 0.2682, 0.276]], "relaxed_in": "r²SCAN", "starting_structure": "a calculated one, made by putting other elements into a structure from the Materials Project or the Crystallography Open Database and relaxing it with the learned potential PET-OMat"}, "ground_state": {"method": "r²SCAN", "program": "dft", "energy_above_hull_meV_per_atom": 16, "magnetic_order": "none"}, "notes_on_the_results": {"notes": ["The bands are r²SCAN's, corrected by a fit to HSE06's own levels at 50 k-points. Near the edges the fit misses a point that is left out of it by about 3 meV, on average.", "The bands have a gap of 7.09 eV, against a gap of 5.78 eV in r²SCAN with spin–orbit coupling.", "Within 0.3 eV of their bottom, the conduction bands have minima at Γ (one valley).", "A null Seebeck coefficient at one doping is where the Fermi level would lie over 0.5 eV beyond the gap, which wasn't calculated."]}, "run_times": {"this_property": ["r²SCAN+SOC single point with band energies, 6 runs (12 atoms, 60 k-points): from 6 s (bands at 24 k-points) to 46 s (bands at 105 k-points) on 16 vCPUs, summing to 2.0 min.", "Gaussian-process model of a hybrid's correction to the bands, 3 runs: 2 s each on 4 vCPUs (AMD EPYC), summing to 6 s.", "HSE06+SOC single point with band energies, 2 runs (12 atoms, 36 k-points, light settings): 59 s (bands at 21 k-points) and 82 s (bands at 16 k-points) on 16 vCPUs (Intel Xeon).", "BoltzTraP2, band interpolation and Boltzmann transport (12 atoms, 7 bands, 299 irreducible k-points): 6 s on 4 vCPUs (AMD EPYC).", "BoltzTraP2, band interpolation and search for valleys (12 atoms, 7 bands, 299 irreducible k-points): 4 s on 4 vCPUs (AMD EPYC).", "Together these used 70 vCPU-minutes."]}}